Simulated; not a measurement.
{"formula": "TlCd2NpO6", "space_group": "R3", "property": "orbital make-up of the electronic states", "method": {"name": "r²SCAN, with Löwdin's projections of the states", "program": "our DFT code", "known_error": "In our tests on 61 crystals, our DFT code and VASP agreed within 0.05 eV on a centre and 1 point on a share nine times in ten, but another choice of orbitals often changes a share by 10 to 60% of itself, and typically moves a centre by 0.1 eV, or by 0.3 for an early metal's d and 0.7 for a metal's p."}, "notes": ["Our DFT code projects the states on free atoms' orbitals, made orthogonal by Löwdin's method, and our own script averages over energy, so counts and shares are approximate.", "A shell's centre is the mean energy of the middle 80% of its filled states, over all its element's atoms, and its marks are the means around their 10% and 90% points. Its count includes its share of the bonds, so a formally empty shell has one too.", "What a shell has below the lowest energy that is counted, as in the 2s bands of N, O and F, is left out, so its count can be short.", "In our tests against measurement (in arXiv:1505.05245 and arXiv:2007.11150), r²SCAN put the d states of Zn and Cd 1.6 to 3.2 eV too high.", "Energies are from the valence-band top, and states are counted down to −12 eV, or −17 for Tl 6s and Cd 4d. A shell may have gaps between its marks, so its centre is a mean and needn't be a level. Weight in a distant band can pull a mark far out, and the centre too.", "In reality the 5f states of Np are much changed by spin–orbit coupling and by correlation, which are left out, so their figures are only a rough guide.", "The shares of the highest filled and the lowest empty state are means over any states that are degenerate with them. Those within 0.3 eV can differ, since a flatter band nearby can outweigh that state.", "The rest of the states lies in shells that aren't named, such as most elements' outer s, or in no orbital, as between the atoms. Most metals' empty p shells aren't projected on, so their neighbours' counts and shares take in part of that weight.", "The d shell of Np is wide enough to take in part of the neighbours' states, so its weight in the filled states can be too high.", "These states are calculated without spin–orbit coupling, which would split Tl 6p.", "The remaining notes are on the crystal's structure and ground state.", "Where empty 5f levels set the gap, that in r²SCAN can be far narrower than a hybrid functional's, and we haven't tested it against measurement.", "With spin–orbit coupling a gap in r²SCAN is usually too narrow, so it needn't be nearer the real one than the gap without."], "values": {"filled_shells": {"Tl 6s": {"electrons_per_atom": 1.8, "centre_eV": -2.87, "lower_mark_eV": -5.6, "upper_mark_eV": -0.1}, "Tl 6p": {"electrons_per_atom": 0.6, "centre_eV": -3.27, "lower_mark_eV": -5.2, "upper_mark_eV": -1.2}, "Cd 4d": {"electrons_per_atom": 9.9, "centre_eV": -7.18, "lower_mark_eV": -7.5, "upper_mark_eV": -5.9}, "Np 6d": {"electrons_per_atom": 1.8, "centre_eV": -4.02, "lower_mark_eV": -6.1, "upper_mark_eV": -2.4}, "Np 5f": {"electrons_per_atom": 3.5, "centre_eV": -2.4, "lower_mark_eV": -4.0, "upper_mark_eV": -0.7}, "O 2p": {"electrons_per_atom": 4.7, "centre_eV": -2.61, "lower_mark_eV": -5.1, "upper_mark_eV": -1.0}}, "shares_within_0.3_eV_of_the_valence_band_top_percent": {"O 2p": 48, "Tl 6s": 29, "Np 5f": 13, "Np 6d": 1, "Cd 4d": 1, "the rest": 7}, "shares_within_0.3_eV_of_the_conduction_band_bottom_percent": {"Np 5f": 97, "O 2p": 2, "the rest": 1}, "shares_of_the_highest_filled_state_percent": {"O 2p": 48, "Tl 6s": 27, "Np 5f": 17, "Cd 4d": 1, "the rest": 6}, "shares_of_the_lowest_empty_state_percent": {"Np 5f": 95, "O 2p": 2, "the rest": 2}}, "structure": {"cell": {"a": 5.816, "c": 15.953}, "sites": [["Tl", "3a", 0, 0, 0], ["Cd", "3a", 0, 0, 0.2057], ["Cd", "3a", 0, 0, 0.7299], ["Np", "3a", 0, 0, 0.5269], ["O", "9b", 0.013, 0.3063, 0.461], ["O", "9b", 0.0911, 0.7159, 0.2734]], "relaxed_in": "r²SCAN", "starting_structure": "a calculated one from the Alexandria database"}, "ground_state": {"method": "r²SCAN", "program": "our DFT code", "energy_above_hull_meV_per_atom": 138, "magnetic_order": "none"}, "run_times": {"this_property": ["Our DFT code, r²SCAN single point with density of states (10 atoms, 6×6×6 k-mesh, 12×12×12 k-mesh for the density of states): 60 s on 16 vCPUs (Intel Xeon)."]}}